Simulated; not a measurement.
{"formula": "ZnAl6", "space_group": "Cmcm", "property": "optical response and colour of a metal", "method": {"name": "r²SCAN", "program": "dft", "known_error": "In our tests on 21 metals, its reflectance near 633 nm missed the measured one by 4 percentage points in the median, but by 19 to 28 in copper, TiN and AuAl₂, and in an earlier test by 38 in VN."}, "notes": ["The spectrum is that of independent particles, without local fields or spin–orbit coupling. The free electrons' damping isn't calculated, but taken as 0.1 eV. The transitions between bands are smeared by 0.1 eV, and their lifetimes, which would smooth peaks and dips, are left out.", "A reflectance is a flat surface's at normal incidence, and the colour is that of its mirror reflection in daylight. They and ε are means over polarisations. The film is free-standing and has that mean ε, and the sunlight is AM1.5G. The sphere is far smaller than the wavelength, and a value for a range is a mean over photon energy.", "The lowest plasmon is taken as the first energy at which ε₁ rises through zero with an ε₂ under 2, or under 5 if that zero is sharp. The strongest peak of energy loss can lie far higher. Over 8 eV ε₁ often grazes zero, so the plasmon can be many eV wide, and another zero could have counted. Its energy hasn't been tested against measurement."], "values": {"unscreened_plasma_energy_of_free_electrons_eV": 8.28, "least_unscreened_plasma_energy_over_polarisations_eV": 7.38, "polarisation_of_plasmon_and_onset": "along a", "lowest_plasmon_eV": 15.4, "interband_onset_eV": null, "reflectance_percent": {"450 nm": 91, "550 nm": 91, "633 nm": 91, "650 nm": 91}, "permittivity_at_633_nm": {"ε1": -56, "ε2": 23}, "interband_ε2": {"0.5 eV": 318, "0.75 eV": 193, "1 eV": 116, "1.25 eV": 69, "1.5 eV": 48, "2 eV": 21, "3 eV": 6.0, "5 eV": 1.3}, "plasmonic_quality_−ε1/ε2_at_633_nm": 2.4, "colour_CIELAB": {"L*": 96, "a*": 0, "b*": 0, "C*": 0}, "sunlight_absorbed_by_an_opaque_piece_percent": 9, "daylight_through_a_10_nm_film_percent": 8, "width_of_hyperbolic_range_eV": 0.0, "absorption_of_a_small_sphere_in_water_um2_per_um3": {"400 to 700 nm": 2.5, "700 to 1350 nm": 0.73}, "mean_interband_ε2_from_800_to_2500_nm": 136}, "structure": {"cell": {"a": 7.808, "b": 6.14, "c": 9.602}, "sites": [["Zn", "4c", 0, 0.0009, 0.25], ["Al", "8e", 0.1889, 0, 0], ["Al", "8f", 0, 0.356, 0.6056], ["Al", "8g", 0.1934, 0.3268, 0.25]], "relaxed_in": "r²SCAN", "starting_structure": "a calculated one from the Open Quantum Materials Database"}, "ground_state": {"method": "r²SCAN", "program": "dft", "energy_above_hull_meV_per_atom": 107, "magnetic_order": "none"}, "notes_on_the_results": {"notes": ["The free electrons' plasma energy is 8.28 eV (9.0 along a, 7.4 along b and 8.3 along c). The plasmon is given for light polarised along a, where the crystal conducts best. With the transitions between bands, the lowest plasmon lies at 15.40 eV, where that polarisation's ε₁ rises through zero and ε₂, with the free electrons' part, is 0.13.", "For light polarised along a, the ε₂ of the transitions between bands is already over 1 at 0.3 eV, the lowest energy that is looked at, so no onset is given. A clear window, in which it stays under 1 just above the plasmon, is looked for only where the plasmon lies under 5 eV.", "At 633 nm, depending on the polarisation, it reflects 92% along a, 88% along b and 91% along c, a contrast of 4 points.", "The absorption of a small sphere of it in water has no strong, clear peak between 0.5 and 5 eV, but rises to 28 μm² per μm³ by 5 eV. The sphere's plasmon needs ε₁ near −3.5 and a small ε₂."]}, "run_times": {"this_property": ["r²SCAN single point with independent-particle optics (14 atoms, 288 k-points, 144-point k-mesh for the optics, 105 bands, k·p interpolation between the k-points): 1.9 min on 4 vCPUs (AMD EPYC)."]}}